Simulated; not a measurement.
{"formula": "Si(NH3)2F4", "space_group": "P2_1/c", "property": "band gap", "method": {"name": "HSE06, without phonons or spin–orbit coupling, but for the values that name the coupling", "program": "dft", "known_error": "In our tests on crystals of molecules or rare-gas atoms, HSE06's gap was 2 to 4.6 eV narrower than our G₀W₀'s and 3.8 narrower than one measured band gap, though 0.3 above one edge of absorption."}, "values": {"band_gap_eV": 8.87, "gap_type": "direct", "valence_top_at": "Γ", "conduction_bottom_at": "Γ", "least_direct_gap_eV": 8.87, "band_gap_with_spin_orbit_eV": 8.86}, "structure": {"cell": {"a": 4.963, "b": 7.276, "c": 6.227, "beta": 97.62}, "sites": [["Si", "2a", 0, 0, 0], ["N", "4e", 0.2415, 0.0401, 0.2579], ["H", "4e", 0.2071, 0.5577, 0.8688], ["H", "4e", 0.2175, 0.1673, 0.3216], ["H", "4e", 0.4382, 0.0265, 0.2281], ["F", "4e", 0.1152, 0.7173, 0.4976], ["F", "4e", 0.2422, 0.0691, 0.8502]], "relaxed_in": "r²SCAN+rVV10", "starting_structure": "a calculated one from the Materials Project"}, "ground_state": {"method": "r²SCAN+rVV10", "program": "dft", "energy_above_hull_meV_per_atom": 0, "band_gap_eV": 7.47, "magnetic_order": "none"}, "notes_on_the_results": {"notes": ["The gap with spin–orbit coupling is HSE06's, less the 0.01 eV that the coupling takes from the gap in r²SCAN on this structure."]}, "run_times": {"this_property": ["HSE06 single point with band energies (26 atoms, 24 k-points, bands at 4 k-points): 11 s on 16 vCPUs (AMD EPYC).", "r²SCAN single point (26 atoms, 40 k-points): 8 s on 4 vCPUs (AMD EPYC).", "r²SCAN single point (26 atoms, 168 k-points): 6 s on 16 vCPUs (AMD EPYC).", "r²SCAN single point with band energies (26 atoms, 40 k-points, bands at 100 k-points): 6 s on 16 vCPUs (AMD EPYC).", "r²SCAN single point with band energies (26 atoms, 40 k-points, bands at 5 k-points): 8 s on 4 vCPUs (AMD EPYC).", "r²SCAN+SOC single point with band energies (26 atoms, 40 k-points, with a search for the band edges over many further k-points): 11 s on 16 vCPUs (AMD EPYC).", "Together these used 10 vCPU-minutes.", "Of these, the runs added for a study of the band edges with spin–orbit coupling (methods run: r²SCAN, r²SCAN+SOC) used 7.2 vCPU-minutes.", "A calculation may also rest on runs that weren't added for it."]}}